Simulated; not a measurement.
{"formula": "Ca3Al2P4", "space_group": "Pnnm", "property": "infrared spectrum", "method": {"name": "r²SCAN, from the harmonic vibrations at Γ and the Born charges", "program": "dft", "known_error": "In our tests of r²SCAN on 200 measured infrared and Raman lines of 41 crystals, half of the frequencies were within 1.6% and nine in ten within 7%, soft ones worst, but no intensity was compared with a measurement."}, "notes": ["By symmetry, the optical modes are 8Ag + 8B1g + 4B2g + 4B3g, seen in Raman spectra alone; 4B1u + 9B2u + 9B3u, seen in infrared spectra alone; and 5Au, seen in neither.", "Only a few kinds of bond are examined in naming a mode's motion, so it may also stretch others.", "The lines are at their harmonic, transverse frequencies. Stability away from Γ wasn't calculated. Intensities are areas, averaged over directions and for a mole of the formula as it's written. A relative one has the largest as 100, and is null where symmetry forbids the line. Brackets give the direction of the field that is absorbed. Only the main shares of the kinetic energy are given.", "The remaining notes are on the crystal's structure and ground state.", "The gap in r²SCAN is typically 20 to 30% too narrow, by our tests."], "structure": {"cell": {"a": 6.6, "b": 15.237, "c": 3.987}, "sites": [["Ca", "2a", 0, 0, 0], ["Ca", "4g", 0.2902, 0.2002, 0], ["Al", "4g", 0.1226, 0.4182, 0], ["P", "4g", 0.234, 0.5667, 0], ["P", "4g", 0.2621, 0.8392, 0]], "relaxed_in": "r²SCAN", "starting_structure": "a calculated one from the Open Quantum Materials Database"}, "values": {"infrared_active_lines": 22, "strongest_line_cm-1": 324, "its_intensity_km_per_mol": 1512, "total_intensity_km_per_mol": 5475, "highest_polar_longitudinal_frequency_cm-1": 447, "lines": [{"frequency_cm-1": 66, "symmetry": "B2u (∥ b)", "relative_intensity": 0, "raman_active": false, "kinetic_energy": "P 51%, Ca 25%, Al 25%"}, {"frequency_cm-1": 86, "symmetry": "Ag", "relative_intensity": null, "raman_active": true, "kinetic_energy": "Ca 86%"}, {"frequency_cm-1": 93, "symmetry": "Au", "relative_intensity": null, "raman_active": false, "kinetic_energy": "P 41%, Ca 39%, Al 21%"}, {"frequency_cm-1": 101, "symmetry": "B3u (∥ a)", "relative_intensity": 8, "raman_active": false, "kinetic_energy": "Ca 77%, P 16%"}, {"frequency_cm-1": 102, "symmetry": "B2g", "relative_intensity": null, "raman_active": true, "kinetic_energy": "Ca 47%, P 33%, Al 20%"}, {"frequency_cm-1": 134, "symmetry": "B3g", "relative_intensity": null, "raman_active": true, "kinetic_energy": "Ca 40%, P 36%, Al 24%"}, {"frequency_cm-1": 143, "symmetry": "B2u (∥ b)", "relative_intensity": 0, "raman_active": false, "kinetic_energy": "Ca 93%"}, {"frequency_cm-1": 143, "symmetry": "Ag", "relative_intensity": null, "raman_active": true, "kinetic_energy": "Ca 42%, P 41%, Al 17%"}, {"frequency_cm-1": 144, "symmetry": "B3u (∥ a)", "relative_intensity": 6, "raman_active": false, "kinetic_energy": "Ca 51%, P 34%, Al 15%"}, {"frequency_cm-1": 144, "symmetry": "B1g", "relative_intensity": null, "raman_active": true, "kinetic_energy": "Ca 89%"}, {"frequency_cm-1": 152, "symmetry": "Au", "relative_intensity": null, "raman_active": false, "kinetic_energy": "Ca 53%, P 29%, Al 18%"}, {"frequency_cm-1": 158, "symmetry": "B3g", "relative_intensity": null, "raman_active": true, "kinetic_energy": "Ca 36%, Al 34%, P 30%"}, {"frequency_cm-1": 165, "symmetry": "Ag", "relative_intensity": null, "raman_active": true, "kinetic_energy": "P 71%, Ca 18%"}, {"frequency_cm-1": 166, "symmetry": "B1g", "relative_intensity": null, "raman_active": true, "kinetic_energy": "P 77%, Al 17%"}, {"frequency_cm-1": 170, "symmetry": "B2g", "relative_intensity": null, "raman_active": true, "kinetic_energy": "Al 36%, P 34%, Ca 30%"}, {"frequency_cm-1": 173, "symmetry": "B1u (∥ c)", "relative_intensity": 0, "raman_active": false, "kinetic_energy": "Ca 85%"}, {"frequency_cm-1": 173, "symmetry": "B3u (∥ a)", "relative_intensity": 2, "raman_active": false, "kinetic_energy": "Ca 81%"}, {"frequency_cm-1": 178, "symmetry": "B1g", "relative_intensity": null, "raman_active": true, "kinetic_energy": "Ca 49%, P 46%"}, {"frequency_cm-1": 185, "symmetry": "B2u (∥ b)", "relative_intensity": 2, "raman_active": false, "kinetic_energy": "Ca 74%, P 17%"}, {"frequency_cm-1": 186, "symmetry": "B3u (∥ a)", "relative_intensity": 0, "raman_active": false, "kinetic_energy": "P 39%, Ca 36%, Al 25%"}, {"frequency_cm-1": 189, "symmetry": "B1u (∥ c)", "relative_intensity": 2, "raman_active": false, "kinetic_energy": "Ca 39%, Al 36%, P 25%"}, {"frequency_cm-1": 192, "symmetry": "Au", "relative_intensity": null, "raman_active": false, "kinetic_energy": "Ca 73%, Al 16%"}, {"frequency_cm-1": 208, "symmetry": "B2u (∥ b)", "relative_intensity": 0, "raman_active": false, "kinetic_energy": "P 63%, Ca 35%"}, {"frequency_cm-1": 212, "symmetry": "B3u (∥ a)", "relative_intensity": 32, "raman_active": false, "kinetic_energy": "P 60%, Ca 35%"}, {"frequency_cm-1": 228, "symmetry": "B1g", "relative_intensity": null, "raman_active": true, "kinetic_energy": "P 50%, Al 28%, Ca 21%"}, {"frequency_cm-1": 234, "symmetry": "Ag", "relative_intensity": null, "raman_active": true, "kinetic_energy": "Ca 48%, P 42%"}, {"frequency_cm-1": 240, "symmetry": "B2g", "relative_intensity": null, "raman_active": true, "kinetic_energy": "P 76%, Ca 21%"}, {"frequency_cm-1": 241, "symmetry": "B3g", "relative_intensity": null, "raman_active": true, "kinetic_energy": "P 77%, Ca 23%"}, {"frequency_cm-1": 243, "symmetry": "B2u (∥ b)", "relative_intensity": 48, "raman_active": false, "kinetic_energy": "Ca 56%, P 38%"}, {"frequency_cm-1": 256, "symmetry": "Ag", "relative_intensity": null, "raman_active": true, "kinetic_energy": "P 52%, Al 46%"}, {"frequency_cm-1": 261, "symmetry": "B2u (∥ b)", "relative_intensity": 9, "raman_active": false, "kinetic_energy": "Ca 63%, P 33%"}, {"frequency_cm-1": 267, "symmetry": "B1g", "relative_intensity": null, "raman_active": true, "kinetic_energy": "P 46%, Al 42%"}, {"frequency_cm-1": 268, "symmetry": "B1u (∥ c)", "relative_intensity": 29, "raman_active": false, "kinetic_energy": "P 67%, Ca 33%"}, {"frequency_cm-1": 270, "symmetry": "Au", "relative_intensity": null, "raman_active": false, "kinetic_energy": "P 66%, Ca 33%"}, {"frequency_cm-1": 273, "symmetry": "B3u (∥ a)", "relative_intensity": 10, "raman_active": false, "kinetic_energy": "Ca 66%, P 30%"}, {"frequency_cm-1": 311, "symmetry": "B3u (∥ a)", "relative_intensity": 0, "raman_active": false, "kinetic_energy": "P 83%"}, {"frequency_cm-1": 316, "symmetry": "B2u (∥ b)", "relative_intensity": 8, "raman_active": false, "kinetic_energy": "P 79%"}, {"frequency_cm-1": 320, "symmetry": "B2g", "relative_intensity": null, "raman_active": true, "kinetic_energy": "P 56%, Al 41%", "motion": "stretches Al–P"}, {"frequency_cm-1": 323, "symmetry": "B3g", "relative_intensity": null, "raman_active": true, "kinetic_energy": "P 57%, Al 42%", "motion": "stretches Al–P"}, {"frequency_cm-1": 324, "symmetry": "B1u (∥ c)", "relative_intensity": 100, "raman_active": false, "kinetic_energy": "P 52%, Al 45%", "motion": "stretches Al–P"}, {"frequency_cm-1": 326, "symmetry": "Au", "relative_intensity": null, "raman_active": false, "kinetic_energy": "P 53%, Al 45%", "motion": "stretches Al–P"}, {"frequency_cm-1": 328, "symmetry": "Ag", "relative_intensity": null, "raman_active": true, "kinetic_energy": "P 93%"}, {"frequency_cm-1": 343, "symmetry": "B1g", "relative_intensity": null, "raman_active": true, "kinetic_energy": "P 80%"}, {"frequency_cm-1": 368, "symmetry": "Ag", "relative_intensity": null, "raman_active": true, "kinetic_energy": "P 54%, Al 44%", "motion": "stretches Al–P"}, {"frequency_cm-1": 378, "symmetry": "B1g", "relative_intensity": null, "raman_active": true, "kinetic_energy": "P 57%, Al 33%", "motion": "stretches Al–P"}, {"frequency_cm-1": 391, "symmetry": "B2u (∥ b)", "relative_intensity": 46, "raman_active": false, "kinetic_energy": "Al 54%, P 42%", "motion": "stretches Al–P"}, {"frequency_cm-1": 407, "symmetry": "B3u (∥ a)", "relative_intensity": 49, "raman_active": false, "kinetic_energy": "Al 60%, P 37%", "motion": "stretches Al–P"}, {"frequency_cm-1": 415, "symmetry": "Ag", "relative_intensity": null, "raman_active": true, "kinetic_energy": "Al 65%, P 34%", "motion": "stretches Al–P"}, {"frequency_cm-1": 421, "symmetry": "B1g", "relative_intensity": null, "raman_active": true, "kinetic_energy": "Al 64%, P 36%", "motion": "stretches Al–P"}, {"frequency_cm-1": 422, "symmetry": "B2u (∥ b)", "relative_intensity": 10, "raman_active": false, "kinetic_energy": "Al 65%, P 33%", "motion": "stretches Al–P"}, {"frequency_cm-1": 447, "symmetry": "B3u (∥ a)", "relative_intensity": 0, "raman_active": false, "kinetic_energy": "Al 52%, P 44%", "motion": "stretches Al–P"}]}, "ground_state": {"method": "r²SCAN", "program": "dft", "energy_above_hull_meV_per_atom": 0, "magnetic_order": "none"}, "notes_on_the_results": {"notes": ["The Born charges, as means over directions and each element's atoms, are 2.33 for Ca, 2.21 for Al and −2.86 for P. A line's dipole needn't follow from the mean Born charges, since their principal values run from 1.54 to 3.07 for Ca, from 1.76 to 2.60 for Al and from −3.43 to −2.36 for P."]}, "run_times": {"this_property": ["r²SCAN DFPT Γ-point phonons, permittivity and Born charges with their ground state (18 atoms, 56 k-points, 231-point k-mesh for the density and further k-points of its own for the field's response): 3.2 min on 16 vCPUs (Intel Xeon)."]}}